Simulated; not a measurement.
{"formula": "CuAlTeS", "space_group": "Cc", "property": "point defect", "of": {"defect": "Cu on Al's site"}, "method": {"name": "HSE06 supercell at one k-point, with the atoms held where r²SCAN left them after a search in PBEsol, and corrected for its size", "program": "VASP 6.6.1, with our DFT code for the band gap and the permittivities, and pydefect 0.10.1 for the correction"}, "notes": ["Charges from +2 to −4 were calculated, in a supercell of 48 atoms whose images lie 10.5 Å apart. There, at one mean-value k-point, away from Γ, VASP relaxed 21 defect structures with PBEsol, and then, with r²SCAN, the best at each charge that the defect held. A relaxation stops, often at its first step in the second functional, once it is predicted to gain under 4 meV more in the first or 8 meV in the second, and that gain is counted. One that runs out of steps may have up to 50 meV left. The size correction (after Kumagai and Oba) uses a static permittivity of 9.3 to 9.8 by axis.", "Each charge's spin was chosen at a k-point that splits degenerate levels, and in PBEsol unless another came close there, so a higher one may be the true one. Only the nearest neighbours are listed, so longer bonds may be left out.", "The remaining notes are on the crystal's structure and ground state.", "r²SCAN puts Cu's and Ag's filled d levels too high, so such a compound's gap is typically 0.6 to 1.1 eV too narrow, and can close."], "caution": "Some of these results are doubtful; see the notes after them.", "structure": {"cell": {"a": 8.003, "b": 8.001, "c": 6.83, "beta": 124.73}, "sites": [["Cu", "4a", 0, 0.1511, 0], ["Al", "4a", 0.0449, 0.3941, 0.4986], ["Te", "4a", 0.148, 0.121, 0.7497], ["S", "4a", 0.15, 0.3788, 0.249]], "relaxed_in": "r²SCAN", "starting_structure": "a calculated one from the Open Quantum Materials Database"}, "values": {"host_band_gap_eV": 2.48, "stable_charges": [0, -1, -2], "transition_levels": [{"charges": "0/-1", "above_valence_band_eV": 0.29, "below_conduction_band_eV": 2.19}, {"charges": "-1/-2", "above_valence_band_eV": 1.04, "below_conduction_band_eV": 1.44}]}, "ground_state": {"method": "r²SCAN", "program": "our DFT code", "energy_above_hull_meV_per_atom": 45, "magnetic_order": "none"}, "notes_on_the_results": {"notes": ["VASP then ran HSE06 on six of the defect's structures and on the perfect cell, with the atoms held. Those are the states that were stable in r²SCAN or might become so, with any other spin that lay lowest in PBEsol but that neither of the two could hold, and the hybrid hasn't tested any other charge. The valence-band top is the perfect cell's highest level, moved by r²SCAN's step from its k-point to the true top, and the gap of 2.5 eV is HSE06's by our DFT code. These values leave out spin–orbit coupling, which narrows the ground state's gap by 0.02 eV.", "As the Fermi level rises through the gap, the defect's charge goes from 0 to −1, then −2. (0/−1) lies 0.29 eV above the valence-band top and 2.19 eV below the conduction-band bottom. (−1/−2) lies 1.04 eV above the valence-band top and 1.44 eV below the conduction-band bottom. No positive state was found to be stable in the gap (though the crossing (+1/0) lies only 0.01 eV inside the valence band).", "Counting from the valence-band top, the study from r²SCAN's energies, in the same gap, has (0/−1) at 0.76 eV; (−1/−2) at 1.37 eV.", "At a charge of −2, it has 2 S at 2.29 Å and 2 Te at 2.61 Å, where Al had 2 S at 2.30 Å and 2 Te at 2.61 Å. At a charge of −1, with one unpaired electron and 44% of the atoms' spin on one Cu and one Te, it has 2 S at 2.29 Å and 2 Te at 2.61 Å, where Al had 2 S at 2.30 Å and 2 Te at 2.61 Å. At a charge of 0, it has 2 S at 2.28 Å and 2 Te at 2.60 to 2.63 Å, where Al had 2 S at 2.30 Å and 2 Te at 2.61 Å.", "At a charge of −4 at least one starting structure didn't settle, or rearranged the whole cell, and is left out. Where Cu has a partly filled d or f shell, its levels are less sure, since its structures and spins come from semilocal functionals, and a hybrid too can misplace such a shell.", "HSE06 often makes so wide a gap too narrow, by a few tenths of an eV or, in the widest, by over 2 eV, so levels may lie further from one edge or both than is given, and one just inside the true gap may be missed."], "on_the_method": {"known_error": "This sort of defect wasn't checked systematically, but donors' levels deeper than 0.1 eV were 0.3 eV from measured ones on average, and anion vacancies' 0.5 eV."}}, "run_times": {"this_property": ["Our DFT code, r²SCAN single point (8 atoms, 60 k-points): 6 s on 4 vCPUs (AMD EPYC 9R45).", "Our DFT code, HSE06 single point with band energies (8 atoms, 60 k-points, bands at 2 k-points): 96 s on 16 vCPUs (Intel Xeon).", "Our DFT code, r²SCAN single point with band energies (8 atoms, 5×5×5 k-mesh, bands at 4 k-points): 8 s on 4 vCPUs (AMD EPYC 9R45).", "Our DFT code, r²SCAN DFPT Γ-point phonons, permittivity and Born charges with their ground state (8 atoms, 80 k-points, 288-point k-mesh for the density and further k-points of its own for the field's response): 86 s on 16 vCPUs (AMD EPYC).", "pydefect, finite-size charge corrections, 35 runs: 2 to 4 s each on 4 vCPUs, summing to 81 s.", "Its runs, timed or not, include those on the perfect crystal, and the semilocal search for the defect's structures."]}}